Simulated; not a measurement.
{"formula": "C10H24N2O2", "space_group": "P2_1", "property": "refractive index and optical absorption", "method": {"name": "r²SCAN+rVV10 by independent particles, moved to HSE06's gap, without excitons, local fields, phonons or spin–orbit coupling", "program": "dft", "known_error": "In our tests on three crystals of molecules or rare-gas atoms the refractive index was 6 to 9% too high, partly because their relaxed cells are denser than the measured ones."}, "notes": ["The onsets rest on HSE06's gap, which is too narrow in such crystals, and leave out excitons, which lower a real edge and so take back much of that error, or reverse it. In our two tests, that gap lay 0.3 and 0.4 eV above the measured edge of absorption.", "Coordinates of k are in the reciprocal axes of the conventional cell.", "The remaining notes are on the crystal's structure and ground state.", "In a crystal of molecules, the gap in r²SCAN+rVV10 was typically 35 to 45% narrower than by G₀W₀ in our tests."], "structure": {"cell": {"a": 6.976, "b": 7.939, "c": 10.134, "beta": 95.12}, "sites": [["C", "2a", -0.0078, -0.0042, 0.0728], ["C", "2a", 0.05, 0.1376, 0.2971], ["C", "2a", 0.0799, 0.6252, 0.8321], ["C", "2a", 0.2006, 0.6112, 0.5492], ["C", "2a", 0.225, 0.2448, 0.2754], ["C", "2a", 0.2728, 0.6841, 0.4243], ["C", "2a", 0.3336, 1, 0.7634], ["C", "2a", 0.461, 0.2986, 0.7777], ["C", "2a", 0.4681, 0.3281, 0.9267], ["C", "2a", 0.4957, 0.6148, 0.2552], ["H", "2a", 0.0581, 0.2247, 0.482], ["H", "2a", -0.0129, 0.8686, 0.1141], ["H", "2a", 0.0987, 0.0096, 0.3269], ["H", "2a", 0.0953, 0.4962, 0.0221], ["H", "2a", 0.0897, 0.7498, 0.8788], ["H", "2a", 0.1408, 0.0205, 0.0526], ["H", "2a", 0.1248, 0.923, 0.6366], ["H", "2a", 0.1527, 0.4808, 0.5305], ["H", "2a", 0.1586, 0.6772, 0.3428], ["H", "2a", 0.1724, 0.3704, 0.2442], ["H", "2a", 0.2258, 0.5919, 0.8109], ["H", "2a", 0.3004, 0.1911, 0.1944], ["H", "2a", 0.308, 0.8177, 0.4421], ["H", "2a", 0.3219, 0.6077, 0.6252], ["H", "2a", 0.2878, 1.0183, 0.8632], ["H", "2a", 0.3199, 0.3321, 0.7287], ["H", "2a", 0.3557, 0.2585, 0.9718], ["H", "2a", 0.3921, 0.3793, 0.3998], ["H", "2a", 0.3756, 0.5727, 0.1852], ["H", "2a", 0.3797, 0.8686, 0.7559], ["H", "2a", 0.3931, 0.7877, 0.0246], ["H", "2a", 0.4501, 0.4611, 0.9503], ["H", "2a", 0.4338, 0.8811, 0.2636], ["H", "2a", 0.4474, 0.1149, 0.5443], ["O", "2a", 0.1794, 1.0344, 0.6663], ["O", "2a", 0.3499, 0.2572, 0.3922], ["N", "2a", 0.0464, 0.7151, 0.5949], ["N", "2a", 0.4386, 0.5862, 0.3892]], "relaxed_in": "r²SCAN+rVV10", "starting_structure": "a measured one from the Crystallography Open Database"}, "values": {"refractive_index_at_long_wavelengths": 1.58, "electronic_permittivity": 2.51, "refractive_index_at_589_nm": 1.6, "refractive_index_at_589_nm_by_polarisation": {"at 7° from a": 1.58, "nearly perpendicular to the ab plane": 1.6, "along b": 1.61}, "birefringence_at_long_wavelengths": 0.023, "birefringence_at_589_nm": 0.025, "abbe_number": 69, "onset_of_direct_absorption_at_1_per_μm_eV": 6.65, "onset_above_band_gap_eV": 0.4, "onset_of_direct_absorption_at_10_per_μm_eV": 7.48, "direct_absorption_at_589_nm_per_μm": 0, "efficiency_of_an_ideal_solar_cell_0.5_μm_thick_by_direct_absorption_percent": 0.0}, "ground_state": {"method": "r²SCAN+rVV10", "program": "dft", "energy_above_hull_meV_per_atom": 105, "magnetic_order": "none"}, "notes_on_the_results": {"notes": ["Every transition is moved up by 1.08 eV, which makes the least direct gap 6.32 eV, as in HSE06. The band gap in HSE06 is 6.25 eV, and without phonons nothing is absorbed between the two.", "The transition across r²SCAN+rVV10's least direct gap, at the zone-boundary point k = (0, 0, 0.5), is forbidden or nearly so: its Kane energy 2|p|²/m is under 0.01 eV. The first transition at that point whose mean Kane energy is 1 eV or more lies 2.98 eV higher.", "Direct absorption that is under 1 per μm, but can still matter in a thick piece, begins at the least direct gap of 6.32 eV.", "Some polarisation reaches 1 per μm at 6.55 eV, and at 6.93 eV all of them do, a spread of 0.38 eV. The first polarisation lies along b and the last at 19° from a, 90° apart.", "The remaining notes are on the crystal's structure and ground state.", "Its volume ends 9% smaller than in the measured structure from which it began. The calculation leaves out thermal and zero-point expansion."]}, "run_times": {"this_property": ["HSE06 single point with band energies (76 atoms, 12 k-points, bands at 7 k-points): 31 s on 16 vCPUs (AMD EPYC).", "r²SCAN+rVV10 single point with independent-particle optics (76 atoms, 36 k-points, 242 bands, k·p interpolation between the k-points): 91 s on 16 vCPUs (Intel Xeon).", "r²SCAN+rVV10 single point with independent-particle optics (76 atoms, 36 k-points, 1 k-point for the optics, 111 empty bands): 57 s on 16 vCPUs (Intel Xeon).", "Together these used 48 vCPU-minutes."]}}